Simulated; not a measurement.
{"step": "Rh(acac)(CO)2* + O* → Rh(CO)2* + CH3C(O)2CHC(CH3)O*", "covered_by": "O*, 12 in the cell, or 7.6 a nm²", "abbreviations": {"acac": "acetylacetonate, C5H7O2"}, "face": "Rh(111)", "about": "Part of a network of reactions for the thermal atomic layer deposition of Rh on itself. The slab was cut from the crystal at rev-vdW-DF2's lattice (a = 3.811 Å), and is 6.6 Å thick, with its lowest 50% of atoms held. In rev-vdW-DF2's tests of this slab with Cl, CO and an adatom, a finer k-mesh than the energies' moved an energy of adsorption by up to 0.01 eV (0.6%), a wider cell (where the site was the same) by 0.04 eV (2.1%), and more held layers by 0.06 eV (3.0%), where the percentages are of those energies' mean size. The clean slab has no moment in rev-vdW-DF2, but r²SCAN+rVV10 has a magnetic state that is 3 meV an atom lower, which isn't used.", "method": "Plane-wave PAW DFT in our DFT code. rev-vdW-DF2 made the structures and vibrations, from starts that learned potentials proposed, and r²SCAN+rVV10, optB88-vdW and RPBE are single points on those structures. optB88-vdW is close kin to rev-vdW-DF2, so their agreement shows little. RPBE has no dispersion, so it binds large fragments too weakly, to the slab and to each other. A star marks what is adsorbed. Energies are electronic, with no zero-point energy unless they say so. PET-MAD ran with D3 dispersion. The slab is Rh100, with its lowest 50 atoms held, in a cell of 1.57 nm² by 25 Å, with a dipole correction. Its k-mesh is 2×2 shifted for structures and 3×3 for energies, which are extrapolated from a Gaussian smearing of 0.2 eV. Each energy had a search for lower electronic states. rev-vdW-DF2's also tested for a magnet, and the other methods have spin only where it found one. In a bond or a structure the slab's atoms are marked (s) and the layer's (l), and z is from the slab's highest atom under the layer alone. Atoms count as bonded within 1.22 times the sum of their covalent radii plus 0.1 Å, and hollows of different stacking aren't told apart. Wavenumbers are with the slab held still, so by the reduced mass the stretch of a bond to one of its atoms is too low, by up to about half where that atom is much the lighter. The layer is held still too, so the stretch of a heavy atom's bond to one of its light atoms can be several times too low. The layer's copies are spectators, and whatever the equation names is added to them. Every structure has that same count, which stay whole on the slab but are arranged anew, and its energy is taken against the layer alone, as its own search arranged it, which needn't be the lowest way. What is added can squeeze the spectators into the rest of a small cell, which can cost more than on a wide face at this coverage. Only a metal atom that is added, bare or in a complex, may bond to spectators, and not if one of its ligands is their like. Any other bond to one counts as another species, and so as another step. Whether such a layer would form, or last at a process's temperature, isn't tested here. Each reactant and product is at its lowest found, in a cell of its own with the whole layer. But Rh(acac)(CO)2* was sought by landing the free molecule, so a lower form may lie behind a barrier. A path may pass through such a form, and the values still count from the given one.", "the_layer_alone_in_rev-vdW-DF2": {"copies_by_their_bonds": {"O to 3 Rh": 12}}, "search": "The learned potential PET-MAD began 32 scans, tried tops in 48 further arrangements of the spectators, and refined the lowest. DFT tried 1 of its lowest paths, and a lower one may exist. Moves between sites, of the spectators too, are taken to be faster than the step.", "known_errors": ["Against 15 barriers of small molecules on Ru, Rh, Ir and NiAl, derived from measurements (three are those of functionals that match molecular beams, one of them RPBE), the mean absolute error was 0.41 eV (46% of the mean size) in rev-vdW-DF2, 0.50 (55%) in r²SCAN+rVV10, 0.35 (39%) in optB88-vdW and 0.16 (18%) in RPBE. On average rev-vdW-DF2 put the 7 from the gas 0.56 eV (77%) too low, the 5 splittings on the surface 0.29 eV (31%) too low and the 3 recombinations 0.28 eV (22%) too high. In rev-vdW-DF2, 29 differences between them of over 0.2 eV (0.87 on average) were 58% off, and 86% had the right sign. So rev-vdW-DF2 missed our pass mark (0.2 eV and 25%, with differences under 50% off and 85% right in sign). RPBE met it. Trends between faces are barely tested. No measured case had a halogen, a precursor or a large ligand, or was on Mo or a silicide.", "In all 26 whole reactions that were checked against tabulated enthalpies (of metal halides, carbonyls and RuO₄), all four methods put the way from the gaseous precursor to the film too far uphill, by a mean 1.6 to 1.9 eV a molecule (47% to 57% of the mean size). Their spread doesn't show this error, and how it's shared among the steps is unknown.", "That check is of clean faces. Among spectators only two values were checked, water's binding among O on Ru and CO's barrier to burning among O on Rh (with 0.44 of a layer, against the measured 0.5), and the mean absolute error was 0.18 eV (20% of the mean size) in rev-vdW-DF2, 0.33 (37%) in r²SCAN+rVV10, 0.18 (21%) in optB88-vdW and 0.27 (30%) in RPBE. These are too few for a pass.", "A lower arrangement may exist. A fragment that is no step's reactant has seldom had such a start.", "Of 161 random states and tops on covered faces, a search twice as long from another seed found one lower by over 0.1 eV for 29 (18%), by 1.12 eV at most, and only a higher one for 25. It found one for 1 of the 2 that had none.", "In 14 random cases with no spin in the narrower cells, VASP's r²SCAN+rVV10 gave the saddles' heights over their two ends within 0.008 eV of this program's on average (1.0% of their mean size), and 0.04 eV at worst."], "outcome": "The top is a saddle that was converged on DFT's forces, with a negative curvature along its mode. DFT relaxations from its two sides gave the structures before and after it. Those could stop at 0.05 eV/Å, so either may be a shelf and no true minimum. It's the highest point of a path of several stages, not all of which DFT followed.", "top_above_the_reactants_eV": {"covered": {"rev-vdW-DF2": 2.09, "r²SCAN+rVV10": 2.31, "optB88-vdW": 2.08, "RPBE": 2.03, "range": "0.28 eV, 13% of their mean size (0.23 eV without RPBE)"}, "clean": {"r²SCAN+rVV10": 1.78, "RPBE": 1.61}}, "rates": {"about": "By transition-state theory, at kT/h over the highest in free energy of the top and the two sides, with no tunnelling, diffusion or count of equivalent paths. Where two fragments meet, a constant is per site, and is to be multiplied by both coverages. The adsorbate's atoms vibrate harmonically on a rigid slab, with imaginary modes and those under 50 cm⁻¹ raised to that, which understates the entropy of what is loosely bound. They leave out the layer's own vibrations and the entropy of its arrangements. The products apart have no energy here, so no rise to them is counted.", "°C": [200, 300, 400], "forward": {"rev-vdW-DF2_zero_point_change_to_the_top_eV": -0.05, "rev-vdW-DF2_prefactor_over_the_top_at_300_°C_per_s": "2.1e+13", "log10_rate_constant_per_s": {"rev-vdW-DF2": [-8.4, -4.6, -1.9], "r²SCAN+rVV10": [-10.7, -6.5, -3.5], "optB88-vdW": [-8.3, -4.5, -1.8], "RPBE": [-7.7, -4.0, -1.4], "range": [3.0, 2.5, 2.1], "range_without_RPBE": [2.4, 2.0, 1.7]}}}, "in_rev-vdW-DF2": {"apart": {"Rh(acac)(CO)2*": "Rh to 3 Rh; C to 1 Rh (×3)", "O*": "O to 3 Rh"}, "along_the_path": {"before": {"eV_against_the_top_on_the_structures_mesh": -0.57, "parting_Rh1–O15_Å": 2.02, "forming_C10–O20_Å": 1.38, "bonded": "Rh to 2 Rh; O to 1 Rh (×3); C to 1 Rh (×2)"}, "top": {"eV_against_the_top_on_the_structures_mesh": 0.0, "parting_Rh1–O15_Å": 2.32, "forming_C10–O20_Å": 1.4, "bonded": "Rh to 2 Rh; O to 1 Rh (×3); C to 1 Rh (×2)"}, "after": {"eV_against_the_top_on_the_structures_mesh": -0.47, "parting_Rh1–O15_Å": 3.12, "forming_C10–O20_Å": 1.4, "bonded": "Rh to 3 Rh; O to 1 Rh (×3); C to 1 Rh; Rh to a spectator's O"}}, "at_the_top": {"bonds_to_the_slab_Å": {"Rh1–Rh(s)": [2.65, 2.76], "O7–Rh(s)": [2.08], "C8–Rh(s)": [2.13], "O15–Rh(s)": [2.0], "C16–Rh(s)": [2.08], "O20–Rh(s)": [1.97]}, "own_bonds_Å": {"C2–C6": 1.5, "C6–O7": 1.28, "C6–C8": 1.46, "C8–C10": 1.55, "C10–C11": 1.53, "Rh1–O15": 2.32, "C10–O15": 1.42, "Rh1–C16": 1.93, "C16–O17": 1.17, "Rh1–C18": 1.85, "C18–O19": 1.15, "C10–O20": 1.4}, "bader_charge_e": -0.67, "bader_charges_e": {"Rh1": 0.54, "C2": -0.0, "C6": 0.75, "O7": -1.04, "C8": -0.11, "C10": 0.99, "C11": 0.03, "O15": -0.96, "C16": 0.9, "O17": -1.05, "C18": 0.99, "O19": -1.08, "O20": -0.9}, "work_function_eV": {"the_layer_alone": 6.37, "with_it": 5.69}, "wavenumbers_cm-1": "134i 28 35 53 83 92 99 109 129 138 152 176 197 218 224 228 267 276 312 338 349 371 383 447 474 486 490 509 548 572 592 648 757 816 869 896 958 979 985 1043 1065 1091 1166 1310 1333 1337 1374 1413 1418 1424 1427 1835 1993 2925 2950 2994 3001 3031 3039 3040", "to_the_nearest_spectators_Å": ["Rh1–O(l) 2.47", "H9–O(l) 2.57", "O17–O(l) 2.72"], "structure_Å": "Rh1 0.00 0.00 2.17; C2 -5.88 -0.85 3.09; H3 -5.59 -0.82 4.15; H4 -6.74 -0.17 2.97; H5 -6.17 -1.88 2.85; C6 -4.70 -0.40 2.28; O7 -3.85 -1.30 1.94; C8 -4.51 1.02 2.01; H9 -5.33 1.62 2.40; C10 -3.17 1.73 2.35; C11 -2.98 1.85 3.86; H12 -2.89 0.85 4.31; H13 -3.83 2.39 4.31; H14 -2.06 2.42 4.05; O15 -2.05 1.03 1.83; C16 -0.96 -1.67 2.04; O17 -1.39 -2.47 2.79; C18 1.22 -0.66 3.40; O19 2.02 -1.12 4.09; O20 -3.23 3.03 1.82; Rh(s) -0.82 -1.47 -0.02; Rh(s) 0.58 0.88 -0.26; Rh(s) -3.48 -1.41 -0.11; Rh(s) -4.80 0.86 -0.10; Rh(s) -2.08 0.87 -0.16; Rh(s) -3.44 3.16 -0.14; O(l) 1.77 1.45 1.24; O(l) -7.45 2.41 1.17; O(l) -0.78 -4.55 1.14"}}, "notes": ["Some of the clean face's values are from a cell of another width."], "doubts": ["Some of these results are doubtful; see the notes after them."], "notes_on_the_results": {"doubts": ["The new bond has already formed in the minimum before this top. DFT didn't follow the way there, so the barrier may be too low.", "On the clean face, past the top the new bond has formed, but the products are still joined. DFT didn't follow the rest of the way, so the barrier may be too low."]}, "run_times": ["a search for a fragment's layers with the learned potential PET-MAD (133 atoms): 1,316 s on 16 vCPUs (AMD EPYC).", "anneals by molecular dynamics, and relaxations with a learned potential, and not DFT (112 atoms): 91 s on one shared H100.", "relaxations with a learned potential, and not DFT (112 atoms): 1 s on one shared H100.", "rev-vdW-DF2 relaxation of a slab in our DFT code, 5 runs (112 atoms): 83 to 167 s each on 16 vCPUs (AMD EPYC).", "rev-vdW-DF2 single point on a slab in our DFT code, with a search for lower electronic states, 4 runs (112 to 132 atoms): 50 to 1,591 s each on 16 vCPUs (AMD EPYC).", "a search for a fragment's poses with the learned potential PET-MAD (119 atoms): 940 s on 16 vCPUs (AMD EPYC).", "a search for a step's saddles with the learned potential PET-MAD, 2 runs (120 to 132 atoms): 4,395 to 5,358 s each on 16 vCPUs (AMD EPYC, Intel Xeon).", "a search for a fragment's poses among spectators with the learned potential PET-MAD (131 atoms): 1,305 s on 16 vCPUs (AMD EPYC).", "rev-vdW-DF2 search for a saddle and its ends in our DFT code, with the learned potential PET-MAD choosing the steps (132 atoms): 2,784 s on 16 vCPUs (AMD EPYC).", "r²SCAN+rVV10 single point on a slab in our DFT code, with a search for lower electronic states, 2 runs (112 to 132 atoms): 305 to 656 s each on 16 vCPUs (AMD EPYC).", "optB88-vdW single point on a slab in our DFT code, with a search for lower electronic states, 2 runs (112 to 132 atoms): 109 to 225 s each on 16 vCPUs (AMD EPYC).", "RPBE single point on a slab in our DFT code, with a search for lower electronic states, 2 runs (112 to 132 atoms): 99 to 151 s each on 16 vCPUs (AMD EPYC).", "rev-vdW-DF2 force constants of an adsorbate by finite differences in our DFT code, 4 runs (132 atoms): 1,114 to 1,904 s each on 16 vCPUs (AMD EPYC)."]}